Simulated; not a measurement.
{"film": "amorphous ZrSiO₄", "guest": "Mo", "charge": "0", "method": "Plane-wave PAW DFT in our DFT code, at Γ, in fixed periodic cells with one added atom of the guest. Many starts were proposed by a learned potential, and r²SCAN found every structure here, with a cutoff of 330 eV, coarse grids and a held total spin. Energies are single points at those structures, with a free spin and the program's search for lower electronic states, in r²SCAN, r²SCAN+rVV10 and PBEsol at 570 eV, and in HSE06 and DD-PBE0 at 510 eV. (The cutoffs are smooth, and the program's warnings quote their upper ends, 10% higher.) Another method may prefer another site, spin or path than r²SCAN's. DD-PBE0 is PBE0 with 1/ε∞ of exact exchange, here 0.3. A full shell with a wide gap was tested for a magnetic state only in r²SCAN. There is no spin–orbit coupling, and no thermal or zero-point term. A cell's highest filled and lowest empty Kohn–Sham levels are given where they lie at the guest, shifted for its images, which can put them outside the gap.", "cells": "The film is modelled by 6 periodic cells, with no surface, which were chosen from 8 for a low energy, a wide gap and few dangling bonds. First the learned potential PET-MAD-S 1.6 quenched them from the melt at a median rate of about 70 K/ps, with springs to keep hot anions from pairing. r²SCAN, in an earlier build of our DFT code, then aged each by keeping whichever of over 100 local disturbances lowered it, and r²SCAN+rVV10 relaxed it to zero stress. This record uses 2 of them.", "check_against_measurements": "This film and charge haven't been checked. In the method's main check, which it missed, singly charged ions' barriers in SiO₂ and As₂Se₃ were about a quarter too low. Six looser comparisons were from 56% too low to 31% too high, and four disputed or doubtful measurements were missed by factors of 2 to 9.", "known_errors": "Cells' barriers scatter by a median 21% of their mean. A missed chain leaves a barrier too high, and a missed site too low. Searched twice as hard from another seed, 11 barriers under 2.8 eV moved by a mean of 7% (37% at worst). Higher ones are usually too high: 11 moved by a mean of 12% (39% at worst), mostly downwards. The RPA, at r²SCAN's structures, differed from 113 full shells' barriers by a mean of 4%, and VASP's r²SCAN from 14 barriers by 1%. In cells four times as large, 9 barriers at charge +1 moved by a mean of 1.4%, and 3 other saddles weren't found again. Real films have rarer and deeper traps, and other defects, than a few small cells do.", "film_alone": {"atoms_in_a_cell": {"O": 72, "Si": 18, "Zr": 18}, "density_g_per_cm3": 3.84, "r²SCAN_permittivity_at_Γ_as_a_median_of_three_cells": {"static": 10.43, "optical": 3.29}, "gap_at_Γ_eV": {"r²SCAN": 4.34, "r²SCAN+rVV10": 4.32, "PBEsol": 3.81, "HSE06": 5.51, "DD-PBE0": 6.78}}, "definitions": "A cell's barrier is the highest top on the lowest chain of hops found that takes the guest from its lowest site to a site at least 10 Å away, and counts from the lowest site. The search, in r²SCAN, pulled the guest from the low sites in many directions, ran elastic bands between some of them, converged the saddles that mattered, and relaxed to both sides of each. The other methods were run only at the first site and r²SCAN's one or two highest tops, so they can miss their own highest. It's that atom's own barrier, with no field and no other defect. The charge is the whole cell's, and the barrier has no correction for its images. The film's strain energy is that of its atoms as they stand, with the guest taken away, over the untouched film. Its lasting change compares the last site with the first, each emptied and relaxed. Two of the film's atoms count as bonded up to 0.33 Å over their covalent radii's sum, unless both are Si, Ge, B or P and they share two or more N, O or C neighbours. A bond is listed as broken or made only if their distance also changes by over 0.5 Å, and a metal's contacts with metals, Si or Ge aren't listed.", "this_charge's_mean_energy_over_the_stablest_at_mid-gap_eV": {"r²SCAN": 2.77, "HSE06": 3.54}, "mean_barrier_eV": {"r²SCAN": 2.26, "r²SCAN+rVV10": 2.29, "PBEsol": 2.59, "HSE06": 2.21, "DD-PBE0": 2.22}, "methods_spread_percent_of_r²SCAN's": 17, "methods_agree_on_the_cells'_order": true, "rates": {"about": "log₁₀ of the rate a second of such a move, from each method's mean barrier, with an assumed prefactor of 10¹³ a second, no field, and the film and the charge unchanged. An error of 0.2 eV is 1.5 powers of ten at 400 °C.", "100 °C": {"r²SCAN": -17.5, "r²SCAN+rVV10": -17.9, "PBEsol": -22.0, "HSE06": -16.8, "DD-PBE0": -17.0, "r²SCAN's_slowest_and_fastest_cells": [-23.0, -12.0]}, "400 °C": {"r²SCAN": -3.9, "r²SCAN+rVV10": -4.1, "PBEsol": -6.4, "HSE06": -3.5, "DD-PBE0": -3.6, "r²SCAN's_slowest_and_fastest_cells": [-6.9, -0.9]}}, "by_cell": {"cell 1": {"search": "11 paths that a learned potential proposed, 336 pulls and 18 bands met 196 sites and 56 converged saddles, in 14,365 force calls, of which the last 4,231 gained little or nothing.", "barrier_eV": {"r²SCAN": 2.66, "r²SCAN+rVV10": 2.68, "PBEsol": 3.13, "HSE06": 2.62, "DD-PBE0": 2.57}, "r²SCAN": {"lowest_site": {"film's_bonds_changed": {"broken": {"Zr–O": 1}, "made": {"Zr–O": 1}}, "neighbours_Å": "O 1.98, O 2.11, O 2.18, O 2.21, Zr 2.71", "guest's_Bader_charge_e": 0.83, "cell's_moment_μB": 2.0, "guest's_Hirshfeld_moment_μB": 1.47, "highest_filled_level": {"over_the_film's_valence_edge_eV": 2.54, "share_on_the_guest": 0.43}, "lowest_empty_level": {"over_the_film's_valence_edge_eV": 3.87, "share_on_the_guest": 0.38}, "film's_strain_energy_eV": 3.52, "atoms_within_3.6_Å_of_the_guest_xyz": "O -0.08 1.72 -0.99; O 1.68 0.04 1.27; O -0.29 -1.36 1.68; O -0.64 -1.47 -1.52; Zr -1.99 0.15 1.84; Zr -1.22 -2.50 0.19; Zr 0.04 3.07 0.61; Zr 1.75 -2.02 1.66; Si 2.93 1.02 1.47; O 0.72 -3.43 0.54"}, "highest_top": {"distance_from_the_lowest_site_Å": 6.6, "film's_bonds_changed_since_then": {"broken": {"Zr–O": 2}, "made": {"Zr–O": 3}}, "neighbours_Å": "O 2.09, O 2.24, O 2.76, O 2.77", "guest's_Bader_charge_e": 0.89, "cell's_moment_μB": 2.0, "guest's_Hirshfeld_moment_μB": 2.63, "lowest_empty_level": {"over_the_film's_valence_edge_eV": 4.19, "share_on_the_guest": 0.65}, "film's_strain_energy_eV": 2.22, "atoms_within_3.6_Å_of_the_guest_xyz": "O 0.63 -1.42 1.40; O -1.18 0.21 1.89; O 0.53 0.15 -2.70; O 1.56 1.97 -1.17; O -0.70 2.72 -0.03; Si -0.54 -1.23 2.52; Zr 2.40 -1.64 0.30; O -2.89 0.53 0.01; Si 1.96 0.80 -2.29; Si -2.65 0.87 1.54; O 2.96 -0.11 -1.41; Si 0.49 3.25 -1.04"}, "hops": [{"top_eV": 1.05, "neighbours_at_the_top_Å": "O 2.08, O 2.10, O 2.12, O 2.13, Zr 2.55, Zr 2.70", "next_site_eV": 0.24, "neighbours_there_Å": "O 1.99, O 2.10, O 2.17, O 2.46", "guest_moves_Å": 1.3, "film's_largest_move_Å": 2.0, "lesser_sites_passed": 1}, {"top_eV": 2.25, "top_is": "the highest point of a pull or a band, as no saddle converged", "neighbours_at_the_top_Å": "O 2.07, O 2.20, O 2.61, O 2.76, O 2.78", "next_site_eV": 0.94, "neighbours_there_Å": "O 2.09, O 2.16, O 2.16, O 2.33, Si 2.49, Zr 2.59", "guest_moves_Å": 6.5, "film's_largest_move_Å": 1.0, "lesser_sites_passed": 4}, {"top_eV": 2.2, "neighbours_at_the_top_Å": "O 2.12, O 2.15, O 2.22, Si 2.51", "next_site_eV": 1.65, "neighbours_there_Å": "O 2.07, O 2.16, O 2.25, Zr 2.58", "guest_moves_Å": 2.6, "film's_largest_move_Å": 1.1, "lesser_sites_passed": 2}, {"top_eV": 2.66, "neighbours_at_the_top_Å": "O 2.09, O 2.24, O 2.76, O 2.77", "next_site_eV": 1.39, "neighbours_there_Å": "O 2.06, O 2.10, O 2.20, Si 2.45", "guest_moves_Å": 3.5, "film's_largest_move_Å": 0.5, "lesser_sites_passed": 2}, {"top_eV": 1.99, "neighbours_at_the_top_Å": "O 1.99, O 2.03, Si 2.46, O 2.60", "next_site_eV": 1.34, "neighbours_there_Å": "O 2.04, O 2.08, O 2.33, Si 2.53", "guest_moves_Å": 0.5, "film's_largest_move_Å": 1.6}, {"top_eV": 2.17, "top_is": "a site with next to no barrier beside it", "neighbours_at_the_top_Å": "O 1.98, O 2.08, Si 2.40, O 2.52", "next_site_eV": 2.17, "neighbours_there_Å": "O 2.11, O 2.24, O 2.27, O 2.33, Si 2.48", "guest_moves_Å": 3.1, "film's_largest_move_Å": 0.9, "lesser_sites_passed": 2}], "film's_bonds_changed_at_the_end": {"broken": {"Zr–O": 5}, "made": {"Zr–O": 7}}, "lasting_change_in_the_film_eV": 0.0}}, "cell 2": {"search": "236 pulls and 14 bands met 129 sites and 27 converged saddles, in 8,503 force calls, of which the last 4,183 gained little or nothing.", "barrier_eV": {"r²SCAN": 1.85, "r²SCAN+rVV10": 1.9, "PBEsol": 2.04, "HSE06": 1.8, "DD-PBE0": 1.87}, "r²SCAN": {"lowest_site": {"film's_bonds_changed": "none", "neighbours_Å": "O 2.12, O 2.15, O 2.16, O 2.23, Zr 2.52", "guest's_Bader_charge_e": 0.88, "cell's_moment_μB": 2.0, "guest's_Hirshfeld_moment_μB": 1.81, "highest_filled_level": {"over_the_film's_valence_edge_eV": 2.9, "share_on_the_guest": 0.42}, "film's_strain_energy_eV": 1.52, "atoms_within_3.6_Å_of_the_guest_xyz": "O -0.35 1.60 1.35; O -0.01 -1.61 -1.42; O -1.89 -0.97 0.43; O 1.58 1.47 -0.55; Zr 0.98 0.20 -2.31; Si -2.78 -0.80 -1.00; O -2.54 0.61 -1.75; O 2.28 0.81 2.02; Zr 0.35 0.66 3.07; Si 2.50 1.78 0.77; Si -1.62 2.59 0.97; Zr 1.74 -2.62 -0.79; Si -2.34 -1.02 2.07; O -1.43 -0.07 2.97; O 2.94 -1.50 0.38; O -1.14 3.23 -0.46; O 0.69 -3.43 0.70; O 2.43 -1.18 -2.34; O 1.17 -1.12 3.19"}, "highest_top": {"distance_from_the_lowest_site_Å": 7.1, "film's_bonds_changed_since_then": {"broken": {"Zr–O": 1}}, "neighbours_Å": "O 2.04, O 2.05, O 2.63", "guest's_Bader_charge_e": 0.88, "cell's_moment_μB": 2.0, "guest's_Hirshfeld_moment_μB": 2.25, "lowest_empty_level": {"over_the_film's_valence_edge_eV": 4.28, "share_on_the_guest": 0.54}, "film's_strain_energy_eV": 1.14, "atoms_within_3.6_Å_of_the_guest_xyz": "O 0.23 2.02 0.14; O -1.85 -0.24 0.86; O 0.50 0.77 2.47; Zr -1.37 1.78 1.48; Zr 1.69 2.28 1.50; Si -2.47 -1.63 1.41; O -0.68 0.13 -3.21; Zr 0.39 -1.12 3.07; O 2.19 -1.72 1.88; O 3.00 1.70 -0.36; O 0.45 -3.41 0.69; O -1.34 -2.28 2.43"}, "hops": [{"top_eV": 0.83, "top_is": "the highest point of a pull or a band, as no saddle converged", "neighbours_at_the_top_Å": "O 2.11, O 2.23, O 2.30, O 2.54, Zr 2.57, O 2.69, O 2.79", "next_site_eV": 0.46, "neighbours_there_Å": "O 2.11, O 2.27, O 2.27, O 2.28, O 2.30, Zr 2.62", "guest_moves_Å": 1.5, "film's_largest_move_Å": 0.5}, {"top_eV": 1.75, "neighbours_at_the_top_Å": "O 2.10, O 2.12, O 2.19, O 2.53, Zr 2.54, O 2.78", "next_site_eV": 1.18, "neighbours_there_Å": "O 2.05, O 2.10, O 2.19, O 2.30, Zr 2.60", "guest_moves_Å": 1.6, "film's_largest_move_Å": 0.6}, {"top_eV": 1.7, "top_is": "the highest point of a pull or a band, as no saddle converged", "neighbours_at_the_top_Å": "O 2.00, O 2.10, O 2.29, O 2.29, Zr 2.54, Zr 2.95", "next_site_eV": 0.48, "neighbours_there_Å": "O 2.05, O 2.13, O 2.22, O 2.38, O 2.69, Zr 2.72", "guest_moves_Å": 1.7, "film's_largest_move_Å": 0.9}, {"top_eV": 1.79, "neighbours_at_the_top_Å": "O 2.05, O 2.29, O 2.32, O 2.44, Zr 2.51, O 2.56", "next_site_eV": 0.7, "neighbours_there_Å": "O 2.06, O 2.08, O 2.13, Zr 2.63", "guest_moves_Å": 2.9, "film's_largest_move_Å": 0.6, "lesser_sites_passed": 1}, {"top_eV": 1.85, "neighbours_at_the_top_Å": "O 2.04, O 2.05, O 2.63", "next_site_eV": 0.5, "neighbours_there_Å": "O 2.16, O 2.18, O 2.19, O 2.27, Zr 2.73", "guest_moves_Å": 5.5, "film's_largest_move_Å": 1.0, "lesser_sites_passed": 5}, {"top_eV": 1.59, "top_is": "the highest point of a pull or a band, as no saddle converged", "neighbours_at_the_top_Å": "O 2.12, O 2.15, O 2.22, O 2.50, Zr 2.62", "next_site_eV": 0.89, "neighbours_there_Å": "O 2.10, O 2.10, O 2.12, O 2.14, Zr 2.79", "guest_moves_Å": 1.8, "film's_largest_move_Å": 0.6}], "film's_bonds_changed_at_the_end": {"broken": {"Zr–O": 1}}, "lasting_change_in_the_film_eV": 0.0}}}, "doubts": ["Some of these results are doubtful; see the notes after them."], "notes_on_the_results": {"doubts": ["At the highest top in cell 1, in r²SCAN, r²SCAN+rVV10, HSE06 and DD-PBE0, an electron lies in the film, away from the guest.", "At the highest top in cell 1, the program questions the state or energy in HSE06 and DD-PBE0 (changed_orbitals).", "At the highest top in cell 2, in HSE06 and DD-PBE0, an electron lies in the film, away from the guest."]}, "run_times": ["further relaxations at one charge, in r²SCAN at the searches' cutoff, in our DFT code, 2 runs (109 atoms): 182 to 200 s each on one H100.", "a stretch of the search for hops, in r²SCAN at the searches' cutoff, in our DFT code, 3 runs (109 atoms): 931 to 2,277 s each on one H100.", "searches for saddles and their ends with a learned potential, and not DFT, 2 runs (109 atoms): 714 to 981 s each on one shared H100.", "saddles from proposed paths, in r²SCAN at the searches' cutoff, in our DFT code (109 atoms): 415 s on one H100.", "bands that could complete a lower chain, in r²SCAN at the searches' cutoff, in our DFT code, 2 runs (109 atoms): 85 to 94 s each on one H100.", "single points in r²SCAN, with the search for lower states, in our DFT code, 7 runs (108 to 109 atoms): 75 to 694 s each on 8 vCPUs (AMD EPYC 9755).", "single points in r²SCAN, then r²SCAN+rVV10, then PBEsol, with the search for lower states, in our DFT code, 5 runs (109 atoms): 219 to 505 s each on 8 vCPUs (AMD EPYC 9755).", "single points in HSE06, then DD-PBE0, with the search for lower states, in our DFT code, 5 runs (109 atoms): 33 to 51 s each on one H100.", "relaxations of the film with the guest taken out, in r²SCAN at the searches' cutoff, in our DFT code, 2 runs (108 atoms): 178 to 275 s each on 4 vCPUs (AMD EPYC 9755)."]}